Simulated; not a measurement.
{"material": "Mo on O-terminated diamond(001)", "family": "contacts to diamond", "design": {"semiconductor": "diamond", "face": "(001)", "contact": "Mo", "termination": "O"}, "name": "Mo on O-terminated diamond(001)", "semiconductor": "diamond", "semiconductor_face": "(001)", "contact": "Mo", "contact_structure": "bcc", "contact_space_group": "Im-3m", "spin": "none, so any magnetic order is left out", "terminating_element": "O", "segregated_element": null, "method": "Periodic cells of alternating semiconductor and contact, each with two interfaces and its own orientation of the contact, which takes the strain. The learned potential PET-MAD chose each cell's endings and arrangement. Our DFT code then relaxed all but the semiconductor's middle in r²SCAN (PAW, 480 eV). A barrier joins r²SCAN's Fermi level to the bulk's HSE06 band edges through the electrostatic potential in that middle, with spin–orbit coupling in the valence edge. It and the interface energy are means of the cell's two interfaces. The interface energy is against the bulk semiconductor and the strained contact, whose strain energy is the learned potential's, at the chemical potentials given, which are in the middle of any range that is left free, and against the pure element for any added atoms. That with no reservoir has each cell at the potentials that favour it least, of those that the two crystals allow. A relaxation has settled once its forces are under 0.12 eV/Å and the next step promises under 0.03 eV, or once they are under 0.35 eV/Å and two steps have gained under 0.03 eV.", "check_against_measurements": {"summary": "This method failed its comparison with measurements on such contacts. Against published hole barriers of 38 contacts on bare or terminated diamond, it was 0.62 eV off (root mean square), and 0.31 eV too high on average. The difference between two contacts or terminations was 0.66 eV off, which ties with the 0.67 eV of predicting none. Compounds and interface energies are unchecked. That comparison came before terminated faces were made to keep their order, and a rerun of most of those cases was no better. The calculated gap is 5.30 eV, against a measured 5.47 (as quoted by Baumann and Nemanich, Journal of Applied Physics 83, 2072, 1998). So these values are this method's, and aren't known to be a real contact's.", "properties": {}}, "notes": ["the interface energy includes the added atoms' binding, against their own gas or crystal, so it can be negative", "every interface is clean and at 0 K; the search lets the outer 3 to 4 Å of each crystal mix, which for a reactive metal can take up most or all of the contact, as that may be only 11 Å thick", "the search is short and can miss the lowest arrangement, and the barriers have no image lowering or band bending", "the k-mesh is shifted to leave out the zone's centre, so states at a band's very edge aren't sampled; a negative barrier means that the Fermi level lies in the band, and its size is rough", "VASP supplied the band edges' small steps from the k-mesh to the true extrema, and the spin–orbit shift", "each face has one terminating atom for each of its outer atoms, and the search favoured arrangements that keep that layer on it under the contact"], "electron_barrier_eV": 3.58, "hole_barrier_eV": 1.71, "hse06_band_gap_eV": 5.3, "interface_energy_J_per_m2": -1.77, "interface_energy_with_no_reservoir_J_per_m2": -1.77, "values_are": "means over the cells", "cells_without_a_result": 0, "barrier_standard_error_eV": 0.51, "barrier_standard_error_is": "from these cells' scatter", "chemical_potentials_against_the_elements_eV": {"C": 0.0, "Mo": 0.0}, "cells": [{"contact_face": "(100)", "contact_strains_percent": [1.1, 1.1], "area_angstrom2": 50.7, "formula": "C136Mo40O16", "electron_barrier_eV": 4.1, "hole_barrier_eV": 1.2, "interface_energy_J_per_m2": -1.86, "k_mesh": [4, 4, 1], "largest_force_eV_per_angstrom": 0.177, "relaxation_settled": true, "thickest_mixed_layer_angstrom": 0.0, "contact_atoms": 40, "contact_atoms_over_3.6_angstrom_from_the_semiconductors": 30, "structure_from_the_learned_potential": {"lattice_angstrom": [[5.035, 5.035, 0.0], [-5.035, 5.035, 0.0], [-3.52, -0.5, 30.781]], "species": ["Mo", "Mo", "Mo", "Mo", "Mo", "Mo", "Mo", "Mo", "Mo", "Mo", "Mo", "Mo", "Mo", "Mo", "Mo", "O", "O", "O", "O", "O", "O", "O", "O", "C", "C", "C", "C", "C", "C", "C", "C", "C", "C", "C", "C", "C", "C", "C", "C", "C", "C", "C", "C", "C", "C", "C", "C", "C", "C", "C", "C", "C", "C", "C", "C", "C", "C", "C", "C", "C", "C", "C", "C", "C", "C", "C", "C", "C", "C", "C", "C", "C", "C", "C", "C", "C", "C", "C", "C", "C", "C", "C", "C", "C", "C", "C", "C", "C", "C", "C", "C", "C", "C", "C", "C", "C", "C", "C", "C", "C", "C", "C", "C", "C", "C", "C", "C", "C", "C", "C", "C", "C", "C", "C", "C", "C", "C", "C", "C", "C", "C", "C", "C", "C", "C", "C", "C", "C", "C", "C", "C", "C", "C", "C", "C", "C", "C", "C", "C", "C", "C", "C", "C", "C", "C", "C", "C", "C", "C", "C", "C", "C", "C", "C", "C", "C", "C", "C", "C", "O", "O", "O", "O", "O", "O", "O", "O", "Mo", "Mo", "Mo", "Mo", "Mo", "Mo", "Mo", "Mo", "Mo", "Mo", "Mo", "Mo", "Mo", "Mo", "Mo", "Mo", "Mo", "Mo", "Mo", "Mo", "Mo", "Mo", "Mo", "Mo", "Mo"], "cartesian_positions_angstrom": [[0.742, 2.258, -13.039], [1.768, 5.289, -13.04], [-2.264, 3.265, -13.023], [-0.26, 9.32, -13.023], [-1.261, 6.294, -12.99], [-1.262, 1.26, -11.48], [-3.31, 5.298, -11.468], [0.783, 7.292, -11.464], [2.765, 3.294, -11.461], [-0.256, 4.257, -11.46], [1.682, 5.286, -9.919], [0.833, 2.262, -9.918], [-2.278, 3.524, -9.872], [-0.241, 9.064, -9.87], [-1.258, 6.291, -9.542], [2.308, 2.358, -8.457], [0.211, 5.198, -8.448], [0.165, 0.163, -8.389], [2.363, 7.389, -8.39], [-2.271, 4.91, -8.288], [-0.241, 7.668, -8.291], [2.661, 4.895, -8.283], [-0.139, 2.663, -8.282], [2.049, 2.474, -7.093], [0.474, 5.065, -7.086], [-4.55, 5.06, -7.081], [2.038, 7.514, -7.08], [-2.888, 5.001, -7.041], [0.37, 7.573, -7.041], [2.12, 4.993, -7.036], [0.398, 2.544, -7.033], [0.087, 8.824, -6.235], [-2.592, 6.277, -6.243], [2.441, 3.753, -6.242], [0.092, 1.263, -6.238], [0.071, 6.296, -6.241], [-2.602, 3.752, -6.24], [0.085, 3.786, -6.237], [2.43, 6.272, -6.238], [3.781, 3.77, -5.416], [-1.259, 3.766, -5.421], [-1.261, 6.296, -5.413], [-1.254, 1.256, -5.422], [1.26, 1.25, -5.263], [1.263, 3.777, -5.266], [1.257, 6.287, -5.262], [1.261, 8.81, -5.262], [-1.249, 7.553, -4.492], [-1.264, 5.028, -4.501], [3.771, 5.032, -4.5], [-1.257, 2.509, -4.494], [-3.78, 5.03, -4.408], [1.262, 2.518, -4.409], [1.259, 7.55, -4.41], [1.26, 5.027, -4.404], [0.0, 0.0, -3.561], [0.0, 2.518, -3.561], [-2.518, 2.518, -3.561], [-2.518, 5.036, -3.561], [2.518, 2.518, -3.561], [2.518, 5.036, -3.561], [0.0, 5.036, -3.561], [0.0, 7.553, -3.561], [0.0, 1.259, -2.67], [0.0, 3.777, -2.67], [-2.518, 3.777, -2.67], [-2.518, 6.294, -2.67], [2.518, 3.777, -2.67], [2.518, 6.294, -2.67], [0.0, 6.294, -2.67], [0.0, 8.812, -2.67], [-3.777, 3.777, -1.78], [1.259, 1.259, -1.78], [-1.259, 1.259, -1.78], [-1.259, 3.777, -1.78], [-1.259, 6.294, -1.78], [3.777, 3.777, -1.78], [1.259, 3.777, -1.78], [1.259, 6.294, -1.78], [-3.777, 5.036, -0.89], [1.259, 2.518, -0.89], [-1.259, 2.518, -0.89], [-1.259, 5.036, -0.89], [-1.259, 7.553, -0.89], [3.777, 5.036, -0.89], [1.259, 5.036, -0.89], [1.259, 7.553, -0.89], [-2.518, 2.518, 0.0], [-2.518, 5.036, 0.0], [0.0, 0.0, 0.0], [0.0, 2.518, 0.0], [0.0, 5.036, 0.0], [0.0, 7.553, 0.0], [2.518, 2.518, 0.0], [2.518, 5.036, 0.0], [-2.518, 3.777, 0.89], [-2.518, 6.294, 0.89], [0.0, 1.259, 0.89], [0.0, 3.777, 0.89], [0.0, 6.294, 0.89], [0.0, 8.812, 0.89], [2.518, 3.777, 0.89], [2.518, 6.294, 0.89], [-1.259, 1.259, 1.78], [-1.259, 3.777, 1.78], [-3.777, 3.777, 1.78], [1.259, 1.259, 1.78], [1.259, 3.777, 1.78], [1.259, 6.294, 1.78], [-1.259, 6.294, 1.78], [3.777, 3.777, 1.78], [-1.259, 2.518, 2.67], [-1.259, 5.036, 2.67], [-3.777, 5.036, 2.67], [1.259, 2.518, 2.67], [1.259, 5.036, 2.67], [1.259, 7.553, 2.67], [-1.259, 7.553, 2.67], [3.777, 5.036, 2.67], [0.0, 0.0, 3.561], [0.0, 2.518, 3.561], [-2.518, 2.518, 3.561], [-2.518, 5.036, 3.561], [2.518, 2.518, 3.561], [2.518, 5.036, 3.561], [0.0, 5.036, 3.561], [0.0, 7.553, 3.561], [-0.003, 1.259, 4.412], [0.001, 6.296, 4.402], [2.515, 6.295, 4.409], [-2.522, 6.294, 4.403], [2.516, 3.771, 4.485], [-0.0, 3.779, 4.494], [0.002, 8.816, 4.492], [-2.519, 3.775, 4.49], [-1.262, 1.26, 5.273], [1.259, 6.295, 5.264], [-1.26, 6.296, 5.26], [1.254, 1.253, 5.271], [-1.26, 3.781, 5.427], [1.263, 3.772, 5.42], [1.259, 8.808, 5.418], [3.771, 3.777, 5.422], [-1.274, 5.127, 6.246], [1.256, 5.125, 6.235], [-1.242, 7.467, 6.244], [-1.242, 2.436, 6.248], [1.265, 2.426, 6.24], [3.758, 5.119, 6.246], [1.268, 7.475, 6.239], [-3.785, 5.108, 6.247], [-2.487, 7.16, 7.045], [-0.021, 5.434, 7.035], [2.538, 7.182, 7.046], [-0.026, 0.373, 7.046], [2.484, 5.519, 7.092], [0.032, 2.035, 7.091], [-2.552, 5.508, 7.091], [0.041, 7.079, 7.086], [-2.378, 7.699, 8.297], [-0.152, 4.903, 8.286], [-0.131, 9.822, 8.293], [-2.392, 2.763, 8.293], [0.171, 2.352, 8.403], [2.355, 5.187, 8.402], [-2.679, 5.254, 8.456], [0.162, 7.334, 8.452], [-3.777, 3.772, 9.543], [-1.009, 2.756, 9.875], [3.524, 4.791, 9.881], [0.266, 5.867, 9.922], [-2.766, 6.72, 9.931], [-0.774, 7.802, 11.469], [-1.734, 4.78, 11.467], [0.266, 0.782, 11.477], [2.262, 6.763, 11.477], [1.264, 3.773, 11.49], [-3.772, 3.777, 12.998], [-0.744, 2.772, 13.034], [3.273, 4.776, 13.038], [-2.771, 6.805, 13.052], [0.261, 5.78, 13.048], [2.272, 6.796, 14.606], [1.264, 3.774, 14.613], [0.256, 0.755, 14.612], [-0.748, 7.806, 14.604], [-1.763, 4.782, 14.6], [-3.773, 3.781, 16.185], [0.254, 5.792, 16.181], [-0.753, 2.765, 16.187], [3.277, 4.784, 16.185], [-2.765, 6.797, 16.188]]}, "structure_relaxed_in_r2scan": {"lattice_angstrom": [[5.035, 5.035, 0.0], [-5.035, 5.035, 0.0], [-3.43, -0.5, 30.644]], "species": ["Mo", "Mo", "Mo", "Mo", "Mo", "Mo", "Mo", "Mo", "Mo", "Mo", "Mo", "Mo", "Mo", "Mo", "Mo", "O", "O", "O", "O", "O", "O", "O", "O", "C", "C", "C", "C", "C", "C", "C", "C", "C", "C", "C", "C", "C", "C", "C", "C", "C", "C", "C", "C", "C", "C", "C", "C", "C", "C", "C", "C", "C", "C", "C", "C", "C", "C", "C", "C", "C", "C", "C", "C", "C", "C", "C", "C", "C", "C", "C", "C", "C", "C", "C", "C", "C", "C", "C", "C", "C", "C", "C", "C", "C", "C", "C", "C", "C", "C", "C", "C", "C", "C", "C", "C", "C", "C", "C", "C", "C", "C", "C", "C", "C", "C", "C", "C", "C", "C", "C", "C", "C", "C", "C", "C", "C", "C", "C", "C", "C", "C", "C", "C", "C", "C", "C", "C", "C", "C", "C", "C", "C", "C", "C", "C", "C", "C", "C", "C", "C", "C", "C", "C", "C", "C", "C", "C", "C", "C", "C", "C", "C", "C", "C", "C", "C", "C", "C", "C", "O", "O", "O", "O", "O", "O", "O", "O", "Mo", "Mo", "Mo", "Mo", "Mo", "Mo", "Mo", "Mo", "Mo", "Mo", "Mo", "Mo", "Mo", "Mo", "Mo", "Mo", "Mo", "Mo", "Mo", "Mo", "Mo", "Mo", "Mo", "Mo", "Mo"], "cartesian_positions_angstrom": [[0.734, 2.289, -12.986], [1.762, 5.338, -12.99], [-2.253, 3.313, -12.958], [-0.27, 9.347, -12.956], [-1.275, 6.328, -12.933], [-1.25, 1.299, -11.432], [-3.294, 5.313, -11.43], [0.761, 7.353, -11.431], [2.729, 3.307, -11.475], [-0.224, 4.319, -11.468], [1.725, 5.358, -9.893], [0.79, 2.293, -9.908], [-2.184, 3.612, -9.832], [-0.403, 8.979, -9.812], [-1.252, 6.308, -9.537], [2.281, 2.359, -8.455], [0.228, 5.198, -8.451], [0.214, 0.163, -8.425], [2.292, 7.377, -8.429], [-2.255, 4.928, -8.26], [-0.274, 7.662, -8.243], [2.694, 4.888, -8.273], [-0.181, 2.657, -8.267], [2.027, 2.475, -7.086], [0.488, 5.073, -7.083], [-4.545, 5.062, -7.101], [2.019, 7.52, -7.099], [-2.895, 5.009, -7.03], [0.377, 7.574, -7.022], [2.125, 5.008, -7.03], [0.391, 2.542, -7.027], [0.079, 8.829, -6.238], [-2.593, 6.282, -6.238], [2.439, 3.754, -6.245], [0.079, 1.261, -6.24], [0.076, 6.3, -6.234], [-2.594, 3.754, -6.243], [0.08, 3.795, -6.24], [2.438, 6.286, -6.241], [3.775, 3.776, -5.425], [-1.258, 3.774, -5.423], [-1.259, 6.295, -5.419], [-1.26, 1.255, -5.431], [1.257, 1.256, -5.261], [1.26, 3.775, -5.261], [1.261, 6.294, -5.26], [1.26, 8.811, -5.266], [-1.254, 7.554, -4.496], [-1.264, 5.034, -4.498], [3.771, 5.034, -4.499], [-1.254, 2.512, -4.5], [-3.775, 5.033, -4.409], [1.257, 2.516, -4.408], [1.258, 7.553, -4.409], [1.261, 5.034, -4.408], [0.0, 0.0, -3.561], [0.0, 2.518, -3.561], [-2.518, 2.518, -3.561], [-2.518, 5.036, -3.561], [2.518, 2.518, -3.561], [2.518, 5.036, -3.561], [0.0, 5.036, -3.561], [0.0, 7.553, -3.561], [0.0, 1.259, -2.67], [0.0, 3.777, -2.67], [-2.518, 3.777, -2.67], [-2.518, 6.294, -2.67], [2.518, 3.777, -2.67], [2.518, 6.294, -2.67], [0.0, 6.294, -2.67], [0.0, 8.812, -2.67], [-3.777, 3.777, -1.78], [1.259, 1.259, -1.78], [-1.259, 1.259, -1.78], [-1.259, 3.777, -1.78], [-1.259, 6.294, -1.78], [3.777, 3.777, -1.78], [1.259, 3.777, -1.78], [1.259, 6.294, -1.78], [-3.777, 5.036, -0.89], [1.259, 2.518, -0.89], [-1.259, 2.518, -0.89], [-1.259, 5.036, -0.89], [-1.259, 7.553, -0.89], [3.777, 5.036, -0.89], [1.259, 5.036, -0.89], [1.259, 7.553, -0.89], [-2.518, 2.518, 0.0], [-2.518, 5.036, 0.0], [0.0, 0.0, 0.0], [0.0, 2.518, 0.0], [0.0, 5.036, 0.0], [0.0, 7.553, 0.0], [2.518, 2.518, 0.0], [2.518, 5.036, 0.0], [-2.518, 3.777, 0.89], [-2.518, 6.294, 0.89], [0.0, 1.259, 0.89], [0.0, 3.777, 0.89], [0.0, 6.294, 0.89], [0.0, 8.812, 0.89], [2.518, 3.777, 0.89], [2.518, 6.294, 0.89], [-1.259, 1.259, 1.78], [-1.259, 3.777, 1.78], [-3.777, 3.777, 1.78], [1.259, 1.259, 1.78], [1.259, 3.777, 1.78], [1.259, 6.294, 1.78], [-1.259, 6.294, 1.78], [3.777, 3.777, 1.78], [-1.259, 2.518, 2.67], [-1.259, 5.036, 2.67], [-3.777, 5.036, 2.67], [1.259, 2.518, 2.67], [1.259, 5.036, 2.67], [1.259, 7.553, 2.67], [-1.259, 7.553, 2.67], [3.777, 5.036, 2.67], [0.0, 0.0, 3.561], [0.0, 2.518, 3.561], [-2.518, 2.518, 3.561], [-2.518, 5.036, 3.561], [2.518, 2.518, 3.561], [2.518, 5.036, 3.561], [0.0, 5.036, 3.561], [0.0, 7.553, 3.561], [-0.002, 1.257, 4.409], [-0.002, 6.292, 4.408], [2.519, 6.294, 4.409], [-2.518, 6.296, 4.408], [2.514, 3.773, 4.499], [0.002, 3.782, 4.498], [-0.001, 8.818, 4.497], [-2.518, 3.773, 4.498], [-1.258, 1.258, 5.27], [1.259, 6.293, 5.259], [-1.26, 6.294, 5.265], [1.255, 1.259, 5.263], [-1.257, 3.779, 5.423], [1.259, 3.775, 5.432], [1.258, 8.812, 5.422], [3.773, 3.774, 5.425], [-1.279, 5.112, 6.246], [1.252, 5.117, 6.244], [-1.236, 7.476, 6.246], [-1.24, 2.441, 6.239], [1.263, 2.436, 6.244], [3.754, 5.112, 6.251], [1.265, 7.477, 6.233], [-3.787, 5.112, 6.245], [-2.491, 7.164, 7.032], [-0.028, 5.427, 7.033], [2.539, 7.176, 7.019], [-0.025, 0.377, 7.041], [2.483, 5.539, 7.104], [0.028, 2.027, 7.105], [-2.555, 5.529, 7.086], [0.042, 7.064, 7.087], [-2.377, 7.737, 8.27], [-0.158, 4.865, 8.281], [-0.105, 9.822, 8.281], [-2.405, 2.796, 8.237], [0.171, 2.31, 8.426], [2.331, 5.262, 8.435], [-2.666, 5.278, 8.454], [0.169, 7.331, 8.452], [-3.738, 3.77, 9.544], [-1.077, 2.983, 9.792], [3.6, 4.759, 9.861], [0.398, 5.832, 9.882], [-2.731, 6.754, 9.908], [-0.671, 7.811, 11.449], [-1.688, 4.864, 11.481], [0.323, 0.809, 11.443], [2.374, 6.825, 11.432], [1.348, 3.803, 11.437], [-3.704, 3.82, 12.93], [-0.676, 2.817, 12.953], [3.367, 4.803, 12.968], [-2.7, 6.853, 12.991], [0.364, 5.812, 12.988], [2.353, 6.838, 14.558], [1.345, 3.814, 14.565], [0.334, 0.796, 14.561], [-0.669, 7.839, 14.554], [-1.68, 4.83, 14.558], [-3.685, 3.817, 16.085], [0.337, 5.828, 16.082], [-0.686, 2.804, 16.08], [3.362, 4.818, 16.088], [-2.684, 6.836, 16.089]]}}, {"contact_face": "(110)", "contact_strains_percent": [3.8, -2.1], "area_angstrom2": 57.1, "formula": "C162Mo48O18", "electron_barrier_eV": 3.07, "hole_barrier_eV": 2.23, "interface_energy_J_per_m2": -1.68, "k_mesh": [6, 4, 1], "largest_force_eV_per_angstrom": 0.248, "relaxation_settled": true, "thickest_mixed_layer_angstrom": 0.0, "contact_atoms": 48, "contact_atoms_over_3.6_angstrom_from_the_semiconductors": 32, "structure_from_the_learned_potential": {"lattice_angstrom": [[2.518, 5.035, 0.0], [-10.071, 2.518, 0.0], [-0.804, 2.98, 31.772]], "species": ["Mo", "Mo", "Mo", "Mo", "Mo", "Mo", "Mo", "Mo", "Mo", "Mo", "Mo", "Mo", "Mo", "Mo", "Mo", "Mo", "O", "O", "O", "O", "O", "O", "O", "O", "O", "C", "C", "C", "C", "C", "C", "C", "C", "C", "C", "C", "C", "C", "C", "C", "C", "C", "C", "C", "C", "C", "C", "C", "C", "C", "C", "C", "C", "C", "C", "C", "C", "C", "C", "C", "C", "C", "C", "C", "C", "C", "C", "C", "C", "C", "C", "C", "C", "C", "C", "C", "C", "C", "C", "C", "C", "C", "C", "C", "C", "C", "C", "C", "C", "C", "C", "C", "C", "C", "C", "C", "C", "C", "C", "C", "C", "C", "C", "C", "C", "C", "C", "C", "C", "C", "C", "C", "C", "C", "C", "C", "C", "C", "C", "C", "C", "C", "C", "C", "C", "C", "C", "C", "C", "C", "C", "C", "C", "C", "C", "C", "C", "C", "C", "C", "C", "C", "C", "C", "C", "C", "C", "C", "C", "C", "C", "C", "C", "C", "C", "C", "C", "C", "C", "C", "C", "C", "C", "C", "C", "C", "C", "C", "C", "C", "C", "C", "C", "C", "C", "C", "C", "C", "C", "C", "C", "C", "C", "C", "C", "C", "C", "O", "O", "O", "O", "O", "O", "O", "O", "O", "Mo", "Mo", "Mo", "Mo", "Mo", "Mo", "Mo", "Mo", "Mo", "Mo", "Mo", "Mo", "Mo", "Mo", "Mo", "Mo", "Mo", "Mo", "Mo", "Mo", "Mo", "Mo", "Mo", "Mo", "Mo", "Mo", "Mo", "Mo", "Mo", "Mo", "Mo", "Mo"], "cartesian_positions_angstrom": [[0.095, 1.966, -12.102], [-3.568, 5.921, -12.084], [-1.733, 3.912, -12.055], [-8.04, 2.72, -12.012], [-4.838, 3.383, -12.037], [-2.993, 1.415, -12.018], [1.374, 4.495, -11.981], [-6.758, 5.244, -11.956], [-5.092, 5.762, -10.021], [-3.212, 3.77, -9.971], [-4.529, 1.119, -9.974], [-0.138, 4.075, -9.952], [-8.632, 4.383, -9.855], [-6.094, 3.302, -9.768], [-1.469, 1.562, -9.74], [-7.372, 7.121, -9.442], [-7.785, 2.524, -8.557], [-0.041, 2.536, -8.392], [-7.737, 5.375, -8.372], [-2.582, 2.6, -8.346], [-5.067, 2.33, -8.303], [0.73, 5.086, -8.24], [-5.66, 4.814, -8.238], [-3.577, 5.029, -7.835], [-1.379, 5.014, -7.83], [-4.899, 4.961, -7.168], [-0.095, 5.062, -7.141], [-8.058, 2.503, -7.12], [-9.642, 2.524, -7.082], [-8.022, 5.124, -7.07], [-2.951, 2.529, -7.038], [0.401, 2.553, -7.052], [-4.609, 2.469, -7.027], [-2.493, 5.022, -6.993], [-5.075, 6.267, -6.309], [0.082, 1.267, -6.272], [-7.649, 3.788, -6.308], [-7.556, 6.331, -6.23], [-2.559, 1.269, -6.248], [0.018, 3.803, -6.241], [-4.986, 3.747, -6.24], [-2.553, 3.762, -6.17], [-4.984, 1.247, -6.163], [-6.321, 3.758, -5.429], [-1.242, 1.266, -5.418], [-3.792, 6.322, -5.373], [-1.256, 3.74, -5.345], [-6.293, 6.225, -5.343], [1.262, 3.852, -5.323], [-8.808, 3.785, -5.294], [-3.782, 3.796, -5.282], [-3.761, 1.226, -5.274], [-6.314, 2.526, -4.483], [-6.298, 5.007, -4.47], [-1.242, 2.5, -4.472], [1.256, 5.068, -4.456], [-8.807, 2.505, -4.449], [-3.788, 5.047, -4.443], [1.262, 2.531, -4.437], [-1.254, 5.016, -4.431], [-3.773, 2.516, -4.417], [-7.553, 2.518, -3.561], [-7.553, 5.036, -3.561], [-5.036, 2.518, -3.561], [-5.036, 5.036, -3.561], [-2.518, 2.518, -3.561], [-2.518, 5.036, -3.561], [0.0, 0.0, -3.561], [0.0, 2.518, -3.561], [0.0, 5.036, -3.561], [-7.553, 3.777, -2.67], [-7.553, 6.294, -2.67], [-5.036, 3.777, -2.67], [-5.036, 6.294, -2.67], [-2.518, 3.777, -2.67], [-5.036, 1.259, -2.67], [0.0, 1.259, -2.67], [0.0, 3.777, -2.67], [-2.518, 1.259, -2.67], [-3.777, 6.294, -1.78], [-6.294, 3.777, -1.78], [-3.777, 1.259, -1.78], [-3.777, 3.777, -1.78], [-1.259, 1.259, -1.78], [-1.259, 3.777, -1.78], [-6.294, 6.294, -1.78], [-8.812, 3.777, -1.78], [1.259, 3.777, -1.78], [-6.294, 2.518, -0.89], [-6.294, 5.036, -0.89], [-3.777, 2.518, -0.89], [-3.777, 5.036, -0.89], [-1.259, 2.518, -0.89], [-1.259, 5.036, -0.89], [-8.812, 2.518, -0.89], [1.259, 2.518, -0.89], [1.259, 5.036, -0.89], [-2.518, 5.036, 0.0], [-5.036, 2.518, 0.0], [0.0, 5.036, 0.0], [-2.518, 2.518, 0.0], [0.0, 0.0, 0.0], [0.0, 2.518, 0.0], [-5.036, 5.036, 0.0], [-7.553, 2.518, 0.0], [-7.553, 5.036, 0.0], [-2.518, 6.294, 0.89], [-5.036, 3.777, 0.89], [-2.518, 1.259, 0.89], [-2.518, 3.777, 0.89], [0.0, 1.259, 0.89], [0.0, 3.777, 0.89], [-5.036, 6.294, 0.89], [-7.553, 3.777, 0.89], [-7.553, 6.294, 0.89], [-1.259, 3.777, 1.78], [-3.777, 1.259, 1.78], [1.259, 3.777, 1.78], [-1.259, 1.259, 1.78], [-6.294, 6.294, 1.78], [-8.812, 3.777, 1.78], [-3.777, 3.777, 1.78], [-3.777, 6.294, 1.78], [-6.294, 3.777, 1.78], [-1.259, 5.036, 2.67], [-3.777, 2.518, 2.67], [1.259, 5.036, 2.67], [-1.259, 2.518, 2.67], [-8.812, 2.518, 2.67], [1.259, 2.518, 2.67], [-3.777, 5.036, 2.67], [-6.294, 2.518, 2.67], [-6.294, 5.036, 2.67], [0.0, 2.518, 3.561], [0.0, 5.036, 3.561], [-7.553, 5.036, 3.561], [0.0, 0.0, 3.561], [-5.036, 5.036, 3.561], [-7.553, 2.518, 3.561], [-2.518, 2.518, 3.561], [-2.518, 5.036, 3.561], [-5.036, 2.518, 3.561], [-5.05, 3.777, 4.449], [-2.521, 6.29, 4.448], [-7.546, 6.295, 4.443], [-7.549, 3.776, 4.449], [-5.037, 6.295, 4.443], [0.001, 1.264, 4.446], [-2.517, 3.767, 4.459], [-0.001, 3.786, 4.456], [-2.523, 1.257, 4.458], [-3.782, 6.302, 5.323], [-3.791, 3.752, 5.318], [1.27, 3.8, 5.314], [-8.81, 3.766, 5.32], [-3.787, 1.24, 5.35], [-6.29, 6.28, 5.345], [-6.301, 3.792, 5.36], [-1.254, 1.281, 5.348], [-1.257, 3.776, 5.381], [-3.789, 5.019, 6.16], [-8.8, 5.051, 6.155], [1.286, 5.093, 6.217], [-3.804, 2.459, 6.224], [-6.291, 2.572, 6.23], [-8.815, 2.458, 6.222], [-1.286, 5.024, 6.291], [-1.232, 2.53, 6.293], [-6.298, 5.042, 6.301], [-7.556, 2.518, 7.094], [0.108, 2.531, 7.13], [-2.626, 5.015, 7.131], [-4.97, 5.027, 7.133], [-7.624, 5.046, 7.132], [-10.054, 2.519, 7.157], [-2.562, 2.508, 7.152], [-5.053, 2.51, 7.162], [0.047, 5.04, 7.15], [-7.938, 3.767, 7.913], [-4.652, 6.305, 7.915], [-2.519, 1.257, 7.951], [0.473, 1.265, 7.958], [0.429, 3.8, 7.964], [-2.99, 6.281, 7.959], [-2.953, 3.746, 7.962], [-7.985, 6.314, 7.987], [-4.612, 3.756, 7.99], [-7.392, 3.773, 9.179], [-5.198, 6.291, 9.183], [-2.515, 1.255, 9.208], [-0.041, 3.783, 9.251], [-2.486, 3.771, 9.249], [0.097, 1.367, 9.264], [-2.612, 6.179, 9.263], [-7.681, 6.292, 9.356], [-4.921, 3.781, 9.36], [-6.304, 5.034, 10.473], [0.985, 2.725, 10.706], [-3.516, 4.828, 10.708], [-7.559, 2.52, 10.8], [-0.459, 5.057, 10.884], [-2.084, 2.499, 10.887], [-4.98, 2.287, 10.935], [-0.068, 0.23, 10.94], [-0.364, 2.771, 12.988], [-2.182, 4.784, 12.987], [0.908, 5.282, 13.037], [-3.451, 2.267, 13.042], [-7.244, 5.882, 13.037], [-5.374, 4.191, 13.037], [-4.043, 6.665, 13.133], [-8.573, 3.411, 13.136], [-0.013, 0.606, 15.267], [1.242, 3.143, 15.277], [-1.9, 2.511, 15.249], [-0.646, 5.029, 15.258], [-5.052, 1.908, 15.272], [-3.792, 4.41, 15.262], [-6.942, 3.79, 15.297], [-5.675, 6.292, 15.298], [0.919, 5.343, 17.514], [-0.34, 2.796, 17.493], [-3.456, 2.196, 17.509], [-2.213, 4.698, 17.496], [-4.096, 6.62, 17.503], [-5.353, 4.105, 17.51], [-8.529, 3.48, 17.507], [-7.256, 6.011, 17.508]]}, "structure_relaxed_in_r2scan": {"lattice_angstrom": [[2.518, 5.035, 0.0], [-10.071, 2.518, 0.0], [-0.801, 3.012, 31.778]], "species": ["Mo", "Mo", "Mo", "Mo", "Mo", "Mo", "Mo", "Mo", "Mo", "Mo", "Mo", "Mo", "Mo", "Mo", "Mo", "Mo", "O", "O", "O", "O", "O", "O", "O", "O", "O", "C", "C", "C", "C", "C", "C", "C", "C", "C", "C", "C", "C", "C", "C", "C", "C", "C", "C", "C", "C", "C", "C", "C", "C", "C", "C", "C", "C", "C", "C", "C", "C", "C", "C", "C", "C", "C", "C", "C", "C", "C", "C", "C", "C", "C", "C", "C", "C", "C", "C", "C", "C", "C", "C", "C", "C", "C", "C", "C", "C", "C", "C", "C", "C", "C", "C", "C", "C", "C", "C", "C", "C", "C", "C", "C", "C", "C", "C", "C", "C", "C", "C", "C", "C", "C", "C", "C", "C", "C", "C", "C", "C", "C", "C", "C", "C", "C", "C", "C", "C", "C", "C", "C", "C", "C", "C", "C", "C", "C", "C", "C", "C", "C", "C", "C", "C", "C", "C", "C", "C", "C", "C", "C", "C", "C", "C", "C", "C", "C", "C", "C", "C", "C", "C", "C", "C", "C", "C", "C", "C", "C", "C", "C", "C", "C", "C", "C", "C", "C", "C", "C", "C", "C", "C", "C", "C", "C", "C", "C", "C", "C", "C", "O", "O", "O", "O", "O", "O", "O", "O", "O", "Mo", "Mo", "Mo", "Mo", "Mo", "Mo", "Mo", "Mo", "Mo", "Mo", "Mo", "Mo", "Mo", "Mo", "Mo", "Mo", "Mo", "Mo", "Mo", "Mo", "Mo", "Mo", "Mo", "Mo", "Mo", "Mo", "Mo", "Mo", "Mo", "Mo", "Mo", "Mo"], "cartesian_positions_angstrom": [[0.106, 1.917, -12.086], [-3.582, 5.914, -12.074], [-1.734, 3.857, -12.055], [-8.049, 2.669, -12.045], [-4.821, 3.371, -12.055], [-3.001, 1.372, -12.034], [1.371, 4.43, -12.008], [-6.754, 5.197, -11.966], [-5.108, 5.829, -9.951], [-3.241, 3.753, -9.969], [-4.54, 1.049, -9.996], [-0.144, 4.072, -9.944], [-8.597, 4.328, -9.847], [-6.158, 3.263, -9.785], [-1.482, 1.577, -9.757], [-7.397, 7.01, -9.586], [-7.702, 2.536, -8.507], [-0.033, 2.514, -8.397], [-7.767, 5.376, -8.378], [-2.561, 2.613, -8.338], [-4.99, 2.354, -8.339], [0.708, 5.1, -8.236], [-5.695, 4.813, -8.206], [-3.59, 5.036, -7.834], [-1.395, 5.005, -7.815], [-4.914, 4.966, -7.151], [-0.102, 5.068, -7.14], [-8.05, 2.51, -7.108], [-9.635, 2.51, -7.096], [-8.036, 5.12, -7.068], [-2.945, 2.529, -7.039], [0.39, 2.546, -7.054], [-4.606, 2.474, -7.04], [-2.506, 5.022, -6.976], [-5.076, 6.28, -6.297], [0.076, 1.26, -6.268], [-7.64, 3.784, -6.303], [-7.565, 6.327, -6.232], [-2.563, 1.27, -6.242], [0.026, 3.803, -6.252], [-4.976, 3.749, -6.24], [-2.554, 3.759, -6.168], [-4.99, 1.257, -6.17], [-6.309, 3.761, -5.428], [-1.245, 1.272, -5.408], [-3.79, 6.323, -5.372], [-1.25, 3.751, -5.353], [-6.304, 6.23, -5.344], [1.261, 3.848, -5.319], [-8.811, 3.78, -5.297], [-3.779, 3.794, -5.276], [-3.77, 1.229, -5.272], [-6.309, 2.525, -4.481], [-6.298, 5.007, -4.468], [-1.247, 2.513, -4.474], [1.259, 5.066, -4.456], [-8.811, 2.503, -4.444], [-3.786, 5.053, -4.44], [1.264, 2.532, -4.44], [-1.253, 5.017, -4.431], [-3.775, 2.516, -4.416], [-7.553, 2.518, -3.561], [-7.553, 5.036, -3.561], [-5.036, 2.518, -3.561], [-5.036, 5.036, -3.561], [-2.518, 2.518, -3.561], [-2.518, 5.036, -3.561], [0.0, 0.0, -3.561], [0.0, 2.518, -3.561], [0.0, 5.036, -3.561], [-7.553, 3.777, -2.67], [-7.553, 6.294, -2.67], [-5.036, 3.777, -2.67], [-5.036, 6.294, -2.67], [-2.518, 3.777, -2.67], [-5.036, 1.259, -2.67], [0.0, 1.259, -2.67], [0.0, 3.777, -2.67], [-2.518, 1.259, -2.67], [-3.777, 6.294, -1.78], [-6.294, 3.777, -1.78], [-3.777, 1.259, -1.78], [-3.777, 3.777, -1.78], [-1.259, 1.259, -1.78], [-1.259, 3.777, -1.78], [-6.294, 6.294, -1.78], [-8.812, 3.777, -1.78], [1.259, 3.777, -1.78], [-6.294, 2.518, -0.89], [-6.294, 5.036, -0.89], [-3.777, 2.518, -0.89], [-3.777, 5.036, -0.89], [-1.259, 2.518, -0.89], [-1.259, 5.036, -0.89], [-8.812, 2.518, -0.89], [1.259, 2.518, -0.89], [1.259, 5.036, -0.89], [-2.518, 5.036, 0.0], [-5.036, 2.518, 0.0], [0.0, 5.036, 0.0], [-2.518, 2.518, 0.0], [0.0, 0.0, 0.0], [0.0, 2.518, 0.0], [-5.036, 5.036, 0.0], [-7.553, 2.518, 0.0], [-7.553, 5.036, 0.0], [-2.518, 6.294, 0.89], [-5.036, 3.777, 0.89], [-2.518, 1.259, 0.89], [-2.518, 3.777, 0.89], [0.0, 1.259, 0.89], [0.0, 3.777, 0.89], [-5.036, 6.294, 0.89], [-7.553, 3.777, 0.89], [-7.553, 6.294, 0.89], [-1.259, 3.777, 1.78], [-3.777, 1.259, 1.78], [1.259, 3.777, 1.78], [-1.259, 1.259, 1.78], [-6.294, 6.294, 1.78], [-8.812, 3.777, 1.78], [-3.777, 3.777, 1.78], [-3.777, 6.294, 1.78], [-6.294, 3.777, 1.78], [-1.259, 5.036, 2.67], [-3.777, 2.518, 2.67], [1.259, 5.036, 2.67], [-1.259, 2.518, 2.67], [-8.812, 2.518, 2.67], [1.259, 2.518, 2.67], [-3.777, 5.036, 2.67], [-6.294, 2.518, 2.67], [-6.294, 5.036, 2.67], [0.0, 2.518, 3.561], [0.0, 5.036, 3.561], [-7.553, 5.036, 3.561], [0.0, 0.0, 3.561], [-5.036, 5.036, 3.561], [-7.553, 2.518, 3.561], [-2.518, 2.518, 3.561], [-2.518, 5.036, 3.561], [-5.036, 2.518, 3.561], [-5.036, 3.777, 4.446], [-2.518, 6.291, 4.449], [-7.551, 6.294, 4.443], [-7.551, 3.778, 4.45], [-5.034, 6.293, 4.448], [-0.001, 1.262, 4.447], [-2.513, 3.767, 4.457], [0.004, 3.787, 4.454], [-2.52, 1.259, 4.459], [-3.776, 6.302, 5.327], [-3.782, 3.753, 5.322], [1.269, 3.798, 5.321], [-8.813, 3.766, 5.323], [-3.784, 1.238, 5.357], [-6.293, 6.282, 5.346], [-6.294, 3.796, 5.352], [-1.254, 1.282, 5.351], [-1.253, 3.774, 5.375], [-3.784, 5.018, 6.164], [-8.804, 5.05, 6.159], [1.278, 5.09, 6.217], [-3.795, 2.465, 6.224], [-6.295, 2.576, 6.226], [-8.809, 2.46, 6.227], [-1.277, 5.013, 6.289], [-1.235, 2.537, 6.29], [-6.291, 5.042, 6.298], [-7.552, 2.521, 7.115], [0.098, 2.534, 7.129], [-2.61, 5.018, 7.13], [-4.968, 5.024, 7.136], [-7.618, 5.044, 7.128], [-10.06, 2.521, 7.146], [-2.551, 2.511, 7.161], [-5.048, 2.508, 7.15], [0.038, 5.045, 7.159], [-7.945, 3.776, 7.929], [-4.643, 6.3, 7.927], [-2.519, 1.26, 7.958], [0.447, 1.267, 7.95], [0.43, 3.8, 7.975], [-2.963, 6.28, 7.957], [-2.953, 3.754, 7.977], [-7.975, 6.315, 7.974], [-4.619, 3.749, 7.979], [-7.477, 3.821, 9.212], [-5.113, 6.249, 9.211], [-2.52, 1.259, 9.228], [-0.015, 3.779, 9.274], [-2.513, 3.772, 9.279], [0.058, 1.397, 9.24], [-2.576, 6.154, 9.249], [-7.625, 6.315, 9.328], [-4.973, 3.754, 9.33], [-6.298, 5.037, 10.532], [1.086, 2.732, 10.735], [-3.626, 4.821, 10.74], [-7.57, 2.517, 10.806], [-0.453, 5.068, 10.849], [-2.082, 2.48, 10.856], [-4.996, 2.273, 10.912], [-0.059, 0.249, 10.902], [-0.366, 2.769, 12.983], [-2.18, 4.782, 12.984], [0.917, 5.257, 13.03], [-3.46, 2.276, 13.033], [-7.229, 5.903, 13.063], [-5.386, 4.159, 13.07], [-4.057, 6.666, 13.149], [-8.56, 3.399, 13.154], [-0.009, 0.622, 15.288], [1.235, 3.137, 15.287], [-1.896, 2.501, 15.259], [-0.641, 5.028, 15.265], [-5.053, 1.887, 15.301], [-3.776, 4.401, 15.279], [-6.928, 3.788, 15.322], [-5.693, 6.286, 15.322], [0.919, 5.335, 17.5], [-0.328, 2.801, 17.488], [-3.461, 2.191, 17.499], [-2.209, 4.692, 17.495], [-4.099, 6.608, 17.501], [-5.354, 4.085, 17.51], [-8.523, 3.482, 17.505], [-7.25, 6.014, 17.503]]}}], "run_times": ["structure search with the learned potential PET-MAD, 4 runs (192 to 264 atoms): 1,341 to 1,955 s each on 16 vCPUs (AMD EPYC).", "r²SCAN relaxation in our DFT code, 2 runs (192 to 228 atoms): 448 to 846 s each on 16 vCPUs (Intel Xeon).", "r²SCAN single point in our DFT code, 2 runs (192 to 228 atoms): 449 to 1,661 s each on 16 vCPUs (AMD EPYC, Intel Xeon)."]}